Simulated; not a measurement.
{"fragment": "CFC(O)O", "formula": "C2O2F", "face": "Rh(211)", "about": "Part of a network of reactions for the thermal atomic layer deposition of Rh on itself. The slab was cut from the crystal at rev-vdW-DF2's lattice (a = 3.811 Å), and is 8.4 Å thick, with its lowest 50% of atoms held. It has (111) terraces three atoms wide, between (100) steps. In rev-vdW-DF2's tests of this slab with Cl, CO and an adatom, a finer k-mesh than the energies' moved an energy of adsorption by up to 0.02 eV (1.3%), a wider cell (where the site was the same) by 0.006 eV (0.4%), and more held layers by 0.03 eV (1.7%), where the percentages are of those energies' mean size. The clean slab has no moment in rev-vdW-DF2, but r²SCAN+rVV10 has a magnetic state that is 2 meV an atom lower, which isn't used.", "method": "Plane-wave PAW DFT. rev-vdW-DF2 made the structures and vibrations, from starts that learned potentials proposed, and r²SCAN+rVV10, optB88-vdW and RPBE are single points on those structures. optB88-vdW is close kin to rev-vdW-DF2, so their agreement shows little, and RPBE has no dispersion, so it binds large fragments too weakly. A star marks what is adsorbed. Each fragment is alone in its cell on a clean face, where a film that grows is crowded and rough. Energies are electronic, with no zero-point energy unless they say so. The slab is Rh72, with its lowest 36 atoms held, in a cell of 1.07 nm² by 25 Å, with a dipole correction. Its k-mesh is 2×2 shifted for structures and 3×3 for energies, which are extrapolated from a Gaussian smearing of 0.2 eV. Each energy had a search for lower electronic states. rev-vdW-DF2's also tested for a magnet, and the other methods have spin only where it found one. Free molecules and solids were relaxed in rev-vdW-DF2 too, in cells and meshes of their own, and each method has one cutoff for them and the slab. Atoms count as bonded within 1.22 times the sum of their covalent radii plus 0.1 Å, and hollows of different stacking aren't told apart. Wavenumbers are with the slab held still, so by the reduced mass the stretch of a bond to one of its atoms is too low, by up to about half where that atom is much the lighter.", "search": "The learned potential PET-MAD relaxed 112 starts, which were made by docking it at random sites. It then tried 96 changes to the lowest. Another learned potential relaxed 144 more starts. DFT relaxed 5 of the proposed structures.", "known_errors": ["Against 9 binding energies of H, O and small molecules on Ru, Rh and Ir, derived from measurements, the mean absolute error was 0.33 eV (29% of the mean size) in rev-vdW-DF2, 0.49 (43%) in r²SCAN+rVV10, 0.33 (29%) in optB88-vdW and 0.29 (25%) in RPBE. In rev-vdW-DF2, all of them were too strong. RPBE's error is mostly that of NH₃ and two alkanes, which it binds too weakly or not at all. In rev-vdW-DF2, 7 differences between them of over 0.2 eV (0.61 on average) were 25% off, and 100% had the right sign. So rev-vdW-DF2 missed our pass mark (0.2 eV and 25%, with differences under 50% off and 85% right in sign). Trends between faces are barely tested. No measured case had a halogen, a precursor or a large ligand, or was on Mo or a compound.", "A random 75 early fragments were searched again, about three times as hard and from another seed. In rev-vdW-DF2 that found a state over 0.1 eV lower (3% of a mean formation energy) in 6 of them, by at most 0.8 eV. The larger ones among them had had about 50 to 65 starts on PET-MAD, where later ones have 112."], "formation_energy_eV": {"reaction": "2 H2O(g) + 2 CH4(g) + HF(g) → CFC(O)O* + 6.5 H2(g)", "rev-vdW-DF2": 3.26, "r²SCAN+rVV10": 3.37, "optB88-vdW": 3.14, "RPBE": 4.82, "range": "1.68 eV, 46% of their mean size (0.23 eV without RPBE)", "signs": "agree"}, "in_rev-vdW-DF2": {"bonded": "O to 1 Rh (×2); C to 2 Rh", "bonds_to_the_slab_Å": {"O1–Rh(s)": [2.09], "O3–Rh(s)": [2.16], "C4–Rh(s)": [2.01, 2.03]}, "own_bonds_Å": {"O1–C2": 1.28, "C2–O3": 1.27, "C2–C4": 1.52, "C4–F5": 1.38}, "bader_charge_e": -0.85, "bader_charges_e": {"O1": -1.06, "C2": 1.54, "O3": -1.06, "C4": 0.35, "F5": -0.62}, "work_function_eV": {"clean": 5.15, "with_it": 5.5}, "d_band_centre_of_the_bonded_atoms_when_clean_eV": -1.73, "largest_move_of_a_slab_atom_Å": 0.13, "wavenumbers_cm-1": "93 119 147 238 254 283 314 365 574 675 690 928 961 1253 1384", "poses_and_their_eV_above_it_on_the_structures_mesh": [["O to 1 Rh (×2); C to 2 Rh", 0.0], ["O to 2 Rh; O to 1 Rh; C to 2 Rh", 0.27], ["O to 2 Rh; C to 2 Rh", 0.29], ["O to 1 Rh (×2); C to 2 Rh", 0.36]], "structure_Å": "O1 0.00 0.00 1.54; C2 -0.16 1.24 1.24; O3 0.77 2.10 1.34; C4 -1.51 1.71 0.72; F5 -2.00 2.67 1.58; Rh(s) -0.68 -1.31 0.06; Rh(s) 1.09 2.96 -0.62; Rh(s) -1.37 2.14 -1.25; Rh(s) -2.82 0.37 0.00"}, "run_times": ["a search for a fragment's poses with the learned potential PET-MAD (77 atoms): 475 s on 16 vCPUs (AMD EPYC).", "relaxations with a learned potential, and not DFT (77 atoms): 29 s on one shared H100.", "rev-vdW-DF2 relaxation of a slab, 6 runs (72 to 77 atoms): 34 to 405 s each on 16 vCPUs (AMD EPYC, Intel Xeon).", "rev-vdW-DF2 single point on a slab, with a search for lower electronic states, 3 runs (72 to 77 atoms): 25 to 637 s each on 16 vCPUs (AMD EPYC, Intel Xeon).", "r²SCAN+rVV10 single point on a slab, with a search for lower electronic states, 2 runs (72 to 77 atoms): 122 to 511 s each on 16 vCPUs (AMD EPYC, Intel Xeon).", "optB88-vdW single point on a slab, with a search for lower electronic states, 2 runs (72 to 77 atoms): 38 to 73 s each on 16 vCPUs (AMD EPYC).", "RPBE single point on a slab, with a search for lower electronic states, 2 runs (72 to 77 atoms): 29 to 130 s each on 16 vCPUs (AMD EPYC, Intel Xeon).", "rev-vdW-DF2 force constants of an adsorbate by finite differences in the DFT code (77 atoms): 2,011 s on 16 vCPUs (Intel Xeon)."]}